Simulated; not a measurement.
{"material": "Si/Si₀.₅₉₃₇₅Ge₀.₄₀₆₂₅ on Si(001)", "family": "junctions of silicon, germanium and tin", "design": {"substrate": "Si", "face": "001", "first": "Si", "second": "Si0.59375Ge0.40625"}, "junction": "Si/Si₀.₅₉₃₇₅Ge₀.₄₀₆₂₅ on Si(001)", "substrate": "Si", "face": "001", "method": "VASP. Each layer is strained to the substrate's lattice and relaxed in r²SCAN+rVV10. Its band edges are HSE06's, plus the shift that spin–orbit coupling gives the valence edge in r²SCAN. A superlattice of the two, relaxed in r²SCAN, lines them up. An alloy's conduction edge is the centre of its lowest unfolded valley. Its valence edge comes from the centre of its cell's three top levels, split again by the standard three-band formula, with its parents' calculated splitting under this strain and the cell's own strength of spin–orbit coupling.", "check_against_measurements": {"summary": "Against 19 measured junctions on (001), the barrier for holes missed by 0.10 eV on average, which passed narrowly. Most were measured by only one laboratory each, 17 have pure silicon as one side, and only three differ in tin, by up to 10%. The four barriers for electrons all join silicon to alloys with at most 35% germanium, so those in germanium-rich or tin alloys are unchecked, as are junctions of germanium with its tin alloys, the (110) face and the gaps.", "properties": {"barrier for holes": {"bar": "met", "least_change_taken_as_resolved": "0.2 eV"}, "barrier for electrons": {"bar": "missed, with only four measured junctions against the six needed, though those were 0.05 eV off on average", "least_change_taken_as_resolved": "0.2 eV"}}}, "limits": "The atoms are at rest and the interfaces abrupt. Each layer is taken as coherent and uniform, whether or not it could be grown so. This method's gaps are mostly too small, by up to about 0.3 eV in cubic III–V compounds, 0.5 in cubic II–VI ones and 0.9 in ZnO, so it can close a narrow gap that is really open. Against the centre of the top levels in cells of 256 atoms, in r²SCAN without spin–orbit coupling, an alloy's valence edge was mostly within 0.04 eV, but up to 0.12 too low in alloys of very unlike anions, whose highest, partly localised level lay up to 0.18 above it. The small cell also mixes the valleys, so the conduction edge can lie 0.3 eV above the cell's lowest level, and is then uncertain by about 0.1.", "definition": "A barrier is the step in energy that a carrier meets in passing from the first layer into the second, as the mean of the superlattice's two interfaces. For electrons it is the second layer's conduction edge less the first's, and for holes the first layer's valence edge less the second's.", "barriers_eV": {"HSE06": {"electrons": 0.137, "holes": -0.392}, "HSE06 with spin–orbit coupling": {"electrons": 0.137, "holes": -0.429}}, "alignment_as_calculated": "of type II, with electrons in the first layer and holes in the second, whose edges lie 0.69 eV apart, though its smaller barrier is near enough to zero for the method's error to change the type", "first_layer": {"material": "Si", "cell": "four atoms", "unstrained_a_by_Vegards_law_A": 5.432, "mean_strain_in_plane_percent": 0.0, "strain_along_growth_axis_percent": 0.0, "mean_tensile_stress_in_plane_GPa": 0.0, "mean_bond_lengths_A": {"Si–Si": 2.352}, "band_gap_eV": {"HSE06": 1.138, "HSE06 with spin–orbit coupling": 1.123}, "HSE06_valleys_above_conduction_edge_eV": {"Δ": [-0.0, -0.0, 0.0], "X": [0.15, 0.15, 0.15], "L": [1.1, 1.1, 1.1, 1.1], "Γ": [2.18]}, "r2SCAN_splitting_of_top_two_valence_bands_eV": 0.0, "structure_before_relaxing": {"cell_A": [[3.841, 0.0, 0.0], [0.0, 3.841, 0.0], [0.0, 0.0, 5.432]], "symbols": ["Si", "Si", "Si", "Si"], "positions_A": [[0.0, 0.0, 0.679], [1.92, 0.0, 2.037], [1.92, 1.92, 3.395], [0.0, 1.92, 4.753]]}, "structure_after_relaxing": {"cell_A": [[3.841, 0.0, 0.0], [0.0, 3.841, 0.0], [0.0, 0.0, 5.432]], "symbols": ["Si", "Si", "Si", "Si"], "positions_A": [[0.0, 0.0, 0.679], [1.92, 0.0, 2.037], [1.92, 1.92, 3.395], [0.0, 1.92, 4.753]]}}, "second_layer": {"material": "Si0.59375Ge0.40625", "cell": "one special quasirandom structure of 32 atoms", "unstrained_a_by_Vegards_law_A": 5.521, "mean_strain_in_plane_percent": -1.61, "strain_along_growth_axis_percent": 0.97, "mean_tensile_stress_in_plane_GPa": -2.6, "mean_bond_lengths_A": {"Ge–Ge": 2.417, "Si–Ge": 2.381, "Si–Si": 2.343}, "band_gap_eV": {"HSE06": 0.883, "HSE06 with spin–orbit coupling": 0.831}, "HSE06_valleys_above_conduction_edge_eV": {"Δ": [0.0, 0.0, 0.21], "X": [0.14, 0.13, 0.3], "L": [0.71, 0.7, 0.72, 0.7], "Γ": [2.03]}, "splitting_of_top_two_valence_bands_from_its_parents_under_this_strain_eV": 0.078, "small_cells_own_highest_level_above_the_valence_edge_eV": 0.005, "structure_before_relaxing": {"cell_A": [[7.682, 0.0, 0.0], [0.0, 7.682, 0.0], [0.0, 0.0, 11.212]], "symbols": ["Ge", "Si", "Si", "Si", "Ge", "Ge", "Si", "Si", "Ge", "Si", "Si", "Si", "Si", "Si", "Si", "Ge", "Ge", "Si", "Ge", "Si", "Si", "Ge", "Ge", "Ge", "Si", "Si", "Si", "Ge", "Si", "Ge", "Ge", "Si"], "positions_A": [[0.0, 0.0, 0.701], [1.92, 0.0, 2.102], [1.92, 1.92, 3.504], [0.0, 1.92, 4.905], [0.0, 0.0, 6.307], [1.92, 0.0, 7.708], [1.92, 1.92, 9.11], [0.0, 1.92, 10.511], [0.0, 3.841, 0.701], [1.92, 3.841, 2.102], [1.92, 5.762, 3.504], [0.0, 5.762, 4.905], [0.0, 3.841, 6.307], [1.92, 3.841, 7.708], [1.92, 5.762, 9.11], [0.0, 5.762, 10.511], [3.841, 0.0, 0.701], [5.762, 0.0, 2.102], [5.762, 1.92, 3.504], [3.841, 1.92, 4.905], [3.841, 0.0, 6.307], [5.762, 0.0, 7.708], [5.762, 1.92, 9.11], [3.841, 1.92, 10.511], [3.841, 3.841, 0.701], [5.762, 3.841, 2.102], [5.762, 5.762, 3.504], [3.841, 5.762, 4.905], [3.841, 3.841, 6.307], [5.762, 3.841, 7.708], [5.762, 5.762, 9.11], [3.841, 5.762, 10.511]]}, "structure_after_relaxing": {"cell_A": [[7.682, 0.0, 0.0], [0.0, 7.682, 0.0], [0.0, 0.0, 11.149]], "symbols": ["Ge", "Si", "Si", "Si", "Ge", "Ge", "Si", "Si", "Ge", "Si", "Si", "Si", "Si", "Si", "Si", "Ge", "Ge", "Si", "Ge", "Si", "Si", "Ge", "Ge", "Ge", "Si", "Si", "Si", "Ge", "Si", "Ge", "Ge", "Si"], "positions_A": [[0.014, 0.027, 0.723], [1.917, 0.003, 2.146], [1.931, 1.929, 3.489], [0.032, 1.952, 4.861], [0.014, -0.008, 6.217], [1.946, -0.0, 7.685], [1.9, 1.952, 9.054], [0.029, 1.926, 10.448], [0.01, 3.816, 0.728], [1.944, 3.839, 2.12], [1.901, 5.755, 3.468], [0.009, 5.729, 4.84], [0.038, 3.848, 6.24], [1.918, 3.84, 7.656], [1.952, 5.729, 9.048], [0.033, 5.758, 10.441], [3.827, -0.031, 0.729], [5.766, -0.02, 2.115], [5.751, 1.931, 3.496], [3.809, 1.925, 4.889], [3.826, 0.025, 6.242], [5.736, 0.004, 7.631], [5.784, 1.929, 9.075], [3.81, 1.953, 10.476], [3.83, 3.869, 0.733], [5.737, 3.861, 2.09], [5.782, 5.75, 3.474], [3.834, 5.758, 4.868], [3.805, 3.818, 6.262], [5.765, 3.837, 7.603], [5.727, 5.752, 9.068], [3.807, 5.729, 10.469]]}}, "superlattice_before_relaxing": {"cell_A": [[7.682, 0.0, 0.0], [0.0, 7.682, 0.0], [0.0, 0.0, 33.019]], "symbols": ["Si", "Si", "Si", "Si", "Si", "Si", "Si", "Si", "Si", "Si", "Si", "Si", "Si", "Si", "Si", "Si", "Si", "Si", "Si", "Si", "Si", "Si", "Si", "Si", "Si", "Si", "Si", "Si", "Si", "Si", "Si", "Si", "Si", "Si", "Si", "Si", "Si", "Si", "Si", "Si", "Si", "Si", "Si", "Si", "Si", "Si", "Si", "Si", "Ge", "Si", "Si", "Si", "Ge", "Ge", "Si", "Si", "Ge", "Si", "Si", "Si", "Si", "Si", "Si", "Ge", "Ge", "Si", "Ge", "Si", "Si", "Ge", "Ge", "Ge", "Si", "Si", "Si", "Ge", "Si", "Ge", "Ge", "Si", "Ge", "Si", "Si", "Si", "Ge", "Si", "Si", "Si", "Ge", "Si", "Ge", "Si", "Si", "Si", "Si", "Ge"], "positions_A": [[0.0, 0.0, 0.679], [1.92, 0.0, 2.037], [1.92, 1.92, 3.395], [0.0, 1.92, 4.753], [0.0, 0.0, 6.111], [1.92, 0.0, 7.469], [1.92, 1.92, 8.827], [0.0, 1.92, 10.185], [0.0, 0.0, 11.543], [1.92, 0.0, 12.901], [1.92, 1.92, 14.259], [0.0, 1.92, 15.617], [0.0, 3.841, 0.679], [1.92, 3.841, 2.037], [1.92, 5.762, 3.395], [0.0, 5.762, 4.753], [0.0, 3.841, 6.111], [1.92, 3.841, 7.469], [1.92, 5.762, 8.827], [0.0, 5.762, 10.185], [0.0, 3.841, 11.543], [1.92, 3.841, 12.901], [1.92, 5.762, 14.259], [0.0, 5.762, 15.617], [3.841, 0.0, 0.679], [5.762, 0.0, 2.037], [5.762, 1.92, 3.395], [3.841, 1.92, 4.753], [3.841, 0.0, 6.111], [5.762, 0.0, 7.469], [5.762, 1.92, 8.827], [3.841, 1.92, 10.185], [3.841, 0.0, 11.543], [5.762, 0.0, 12.901], [5.762, 1.92, 14.259], [3.841, 1.92, 15.617], [3.841, 3.841, 0.679], [5.762, 3.841, 2.037], [5.762, 5.762, 3.395], [3.841, 5.762, 4.753], [3.841, 3.841, 6.111], [5.762, 3.841, 7.469], [5.762, 5.762, 8.827], [3.841, 5.762, 10.185], [3.841, 3.841, 11.543], [5.762, 3.841, 12.901], [5.762, 5.762, 14.259], [3.841, 5.762, 15.617], [0.014, 0.027, 17.019], [1.917, 0.003, 18.442], [1.931, 1.929, 19.785], [0.032, 1.952, 21.157], [0.014, 7.674, 22.513], [1.946, 7.682, 23.981], [1.9, 1.952, 25.35], [0.029, 1.926, 26.744], [0.01, 3.816, 17.024], [1.944, 3.839, 18.416], [1.901, 5.755, 19.764], [0.009, 5.729, 21.136], [0.038, 3.848, 22.536], [1.918, 3.84, 23.952], [1.952, 5.729, 25.344], [0.033, 5.758, 26.737], [3.827, 7.651, 17.025], [5.766, 7.662, 18.411], [5.751, 1.931, 19.792], [3.809, 1.925, 21.185], [3.826, 0.025, 22.538], [5.736, 0.004, 23.927], [5.784, 1.929, 25.371], [3.81, 1.953, 26.772], [3.83, 3.869, 17.029], [5.737, 3.861, 18.386], [5.782, 5.75, 19.77], [3.834, 5.758, 21.164], [3.805, 3.818, 22.558], [5.765, 3.837, 23.899], [5.727, 5.752, 25.364], [3.807, 5.729, 26.765], [0.014, 0.027, 28.168], [1.917, 0.003, 29.591], [1.931, 1.929, 30.934], [0.032, 1.952, 32.306], [0.01, 3.816, 28.173], [1.944, 3.839, 29.565], [1.901, 5.755, 30.913], [0.009, 5.729, 32.285], [3.827, 7.651, 28.174], [5.766, 7.662, 29.56], [5.751, 1.931, 30.941], [3.809, 1.925, 32.334], [3.83, 3.869, 28.178], [5.737, 3.861, 29.535], [5.782, 5.75, 30.919], [3.834, 5.758, 32.313]]}, "superlattice_after_relaxing": {"cell_A": [[7.682, 0.0, 0.0], [0.0, 7.682, 0.0], [0.0, 0.0, 33.019]], "symbols": ["Si", "Si", "Si", "Si", "Si", "Si", "Si", "Si", "Si", "Si", "Si", "Si", "Si", "Si", "Si", "Si", "Si", "Si", "Si", "Si", "Si", "Si", "Si", "Si", "Si", "Si", "Si", "Si", "Si", "Si", "Si", "Si", "Si", "Si", "Si", "Si", "Si", "Si", "Si", "Si", "Si", "Si", "Si", "Si", "Si", "Si", "Si", "Si", "Ge", "Si", "Si", "Si", "Ge", "Ge", "Si", "Si", "Ge", "Si", "Si", "Si", "Si", "Si", "Si", "Ge", "Ge", "Si", "Ge", "Si", "Si", "Ge", "Ge", "Ge", "Si", "Si", "Si", "Ge", "Si", "Ge", "Ge", "Si", "Ge", "Si", "Si", "Si", "Ge", "Si", "Si", "Si", "Ge", "Si", "Ge", "Si", "Si", "Si", "Si", "Ge"], "positions_A": [[0.002, -0.001, 0.656], [1.913, -0.002, 2.033], [1.915, 1.92, 3.391], [0.001, 1.921, 4.756], [-0.0, -0.001, 6.11], [1.921, -0.001, 7.466], [1.92, 1.92, 8.825], [-0.0, 1.919, 10.185], [-0.0, 0.001, 11.55], [1.926, 0.001, 12.904], [1.927, 1.923, 14.265], [-0.002, 1.92, 15.602], [0.001, 3.843, 0.664], [1.916, 3.843, 2.034], [1.918, 5.762, 3.393], [-0.002, 5.762, 4.75], [-0.0, 3.842, 6.11], [1.921, 3.842, 7.467], [1.921, 5.762, 8.826], [0.0, 5.763, 10.187], [0.0, 3.84, 11.542], [1.922, 3.839, 12.899], [1.925, 5.759, 14.258], [0.003, 5.762, 15.604], [3.839, 0.018, 0.69], [5.769, 0.005, 2.029], [5.768, 1.92, 3.393], [3.841, 1.92, 4.745], [3.842, 0.0, 6.106], [5.761, -0.0, 7.467], [5.762, 1.92, 8.826], [3.841, 1.92, 10.183], [3.842, -0.0, 11.541], [5.756, -0.001, 12.906], [5.755, 1.923, 14.261], [3.844, 1.94, 15.632], [3.84, 3.824, 0.687], [5.766, 3.837, 2.031], [5.764, 5.762, 3.385], [3.843, 5.762, 4.746], [3.842, 3.841, 6.106], [5.761, 3.841, 7.468], [5.762, 5.762, 8.827], [3.841, 5.761, 10.183], [3.841, 3.841, 11.54], [5.761, 3.841, 12.899], [5.758, 5.758, 14.263], [3.838, 5.74, 15.624], [-0.0, 0.001, 17.011], [1.916, 0.004, 18.425], [1.925, 1.929, 19.771], [0.036, 1.953, 21.157], [0.015, 7.672, 22.509], [1.946, 7.682, 23.982], [1.901, 1.954, 25.352], [0.032, 1.927, 26.749], [0.002, 3.84, 17.006], [1.946, 3.837, 18.393], [1.907, 5.753, 19.748], [0.013, 5.726, 21.125], [0.04, 3.849, 22.533], [1.918, 3.841, 23.951], [1.953, 5.727, 25.347], [0.035, 5.757, 26.742], [3.842, 7.678, 17.023], [5.766, 7.662, 18.424], [5.756, 1.934, 19.795], [3.804, 1.926, 21.175], [3.823, 0.026, 22.534], [5.734, 0.004, 23.926], [5.784, 1.93, 25.374], [3.809, 1.957, 26.78], [3.839, 3.844, 17.006], [5.736, 3.86, 18.383], [5.776, 5.746, 19.771], [3.829, 5.757, 21.162], [3.802, 3.816, 22.554], [5.765, 3.837, 23.896], [5.725, 5.751, 25.368], [3.805, 5.726, 26.774], [0.02, 0.028, 28.172], [1.918, 0.004, 29.606], [1.93, 1.925, 30.96], [0.02, 1.925, 32.325], [0.012, 3.815, 28.183], [1.939, 3.839, 29.589], [1.894, 5.759, 30.937], [-0.003, 5.758, 32.313], [3.822, 7.651, 28.179], [5.765, 7.663, 29.554], [5.752, 1.922, 30.942], [3.82, 1.92, 32.346], [3.827, 3.87, 28.197], [5.742, 3.862, 29.548], [5.788, 5.761, 30.919], [3.845, 5.764, 32.311]]}, "run_times": ["r²SCAN+rVV10 relaxation of a strained layer in VASP, 2 runs (4 to 32 atoms): 43 to 846 s each on 16 vCPUs (AMD EPYC, Intel Xeon).", "r²SCAN and HSE06 levels of a strained layer in VASP, 2 runs (4 to 32 atoms): 32 to 1,617 s each on 16 vCPUs (AMD EPYC, Intel Xeon).", "r²SCAN levels of a strained layer, without and with spin–orbit coupling, in VASP, 2 runs (4 to 32 atoms): 29 to 429 s each on 16 vCPUs (Intel Xeon).", "r²SCAN relaxation of the superlattice in VASP (96 atoms): 674 s on 60 vCPUs (AMD EPYC)."]}